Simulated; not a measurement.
{"formula": "Nd3AlS6", "space_group": "Cmc2_1", "property": "relaxed structure and formation energy", "method": {"name": "r²SCAN+rVV10", "program": "our DFT code"}, "notes": ["A learned potential took the relaxation's first steps, and DFT finished it. No distortion of lower symmetry was looked for, except any that an order of spins or orbitals brings, so the crystal may be unstable against one.", "The hull is built from a list of measured and predicted phases of these elements, in the same method. Most of those were relaxed by a learned potential and then loosely by DFT, which in a few left the potential's cell as it was.", "A label such as Nd1 counts that element's sites, in the structure's order.", "The formation energy is relative to double hcp Nd, fcc Al and orthorhombic S₈.", "Our list of phases has no other structure of this formula, so none was compared.", "Nd is calculated as trivalent, with its 4f electrons held in the core, so their moment and levels are left out. Its PAW file is pslibrary's, regenerated with an added f projector that was set by agreement with VASP.", "Holding 4f in the core leaves false steps in formation energy from one lanthanide to the next. The energy above the hull mostly cancels these steps. A frozen 4f shell overstates the lanthanides' contraction. In our r²SCAN tests against measured cells, insulators' volumes were typically 2% too large with Pr or Nd and 1 to 2% too small with Dy to Tm, against 0.5% too large with Y, La or Lu.", "The gap in r²SCAN+rVV10 is usually too narrow, but the 4f levels that are left out, above all Pr's and Tb's, can really lie inside a wide gap, and make the real one narrower still."], "values": {"formation_energy_eV_per_atom": -2.136, "energy_above_hull_meV_per_atom": 16, "band_gap_eV": 2.39, "gap_is_direct": true, "least_direct_gap_eV": 2.39, "density_g_per_cm3": 4.4, "volume_Å3_per_atom": 24.61, "magnetic_order_without_4f_moments": "none", "dimensions_of_bonding": 3, "is_polar": true, "nearest_neighbours_Å": {"Al–S": 2.25, "Nd–S": 2.75}, "neighbours": {"Nd1 and Nd2": "7 S at 2.75 to 3.10 Å", "Al": "4 S (3 at 2.25 and 1 at 2.29 Å) [AlS₄ tetrahedron, angles 100 to 119°]", "S1 and S3": "1 Al at 2.25 Å and 3 Nd at 2.85 to 3.10 Å", "S2": "1 Al at 2.29 Å and 4 Nd (2 at 3.03 and 2 at 3.06 Å)", "S4": "4 Nd at 2.75 to 2.84 Å"}, "shortest_distances_of_other_pairs_Å": {"Nd–Al": 3.67}, "lowest_mixture_of_other_formulas": [{"formula": "Nd9Al5S21", "space_group": "R3", "share_of_atoms": 0.7, "formation_energy_eV_per_atom": -2.037, "structure_is_from": "the Materials Project"}, {"formula": "Nd2S3", "space_group": "Pnma", "share_of_atoms": 0.3, "formation_energy_eV_per_atom": -2.419, "structure_is_from": "the Materials Project"}], "energy_above_that_mixture_meV_per_atom": 16}, "structure": {"cell": {"a": 10.975, "b": 13.577, "c": 6.605}, "sites": [["Nd", "4a", 0, 0.1013, 0], ["Nd", "8b", 0.1841, 0.3995, 0.0857], ["Al", "4a", 0, 0.3014, 0.6258], ["S", "4a", 0, 0.282, 0.2877], ["S", "4a", 0, 0.4573, 0.7585], ["S", "8b", 0.1617, 0.2375, 0.7894], ["S", "8b", 0.1617, 0.0273, 0.293]], "relaxed_in": "r²SCAN+rVV10", "before_relaxation": {"source": "a calculated one from the Alexandria database", "space_group": "Cmc2_1", "cell": {"a": 11.038, "b": 13.701, "c": 6.637}, "sites": [["Nd", "4a", 0, 0.1014, 0], ["Nd", "8b", 0.1845, 0.3991, 0.0829], ["Al", "4a", 0, 0.302, 0.625], ["S", "4a", 0, 0.2835, 0.2856], ["S", "4a", 0, 0.4573, 0.7576], ["S", "8b", 0.1613, 0.2374, 0.7885], ["S", "8b", 0.1616, 0.0249, 0.2919]]}}, "notes_on_the_results": {"notes": ["Through its 7 S, Nd1 shares edges with 8 Nd and 1 Al, and corners with 2 Nd and 1 Al. Through its 7 S, Nd2 shares a face with 1 Nd, edges with 5 Nd and 1 Al, and corners with 5 Nd and 3 Al. Through its 4 S, Al shares edges with 3 Nd, and corners with 7 Nd.", "The relaxed crystal is itself among the listed phases, one from Alexandria.", "No moments survive from a start with parallel spins.", "The band gap is direct, at the zone-boundary point k = (0, 1, 0). Here k is in the reciprocal axes of the conventional cell."], "on_the_method": {"known_error": "On compounds with a large volume per atom in our tests, it missed measured formation enthalpies by 0.06 eV per atom and volumes by 1.7% on average. Its competing phases and elements may have used any of our builds. Put on one zero, their energies agreed within 0.13 meV per atom in nine of ten, but about one magnetic run in fifty ended in another state."}}, "run_times": {"relaxation_and_ground_state": ["The learned potential PET-OMat, first guess at the structure, which DFT may not use (20 atoms): 6 s on 4 vCPUs (AMD EPYC).", "Our DFT code, r²SCAN+rVV10 single point (20 atoms, 24 k-points, spin-polarised): 8 s on 16 vCPUs (Intel Xeon).", "Our DFT code, r²SCAN+rVV10 single point (20 atoms, 90 k-points): 50 s on 4 vCPUs (Intel Xeon Platinum 8375C).", "Our DFT code, r²SCAN+rVV10 relaxation (20 atoms, 24 k-points, 6 steps): 24 s on 4 vCPUs (Intel Xeon 6975P-C).", "Our DFT code, r²SCAN+rVV10 single point with band energies (20 atoms, 24 k-points, bands at 50 k-points): 17 s on 16 vCPUs (Intel Xeon).", "Our DFT code, r²SCAN+rVV10 single point with band energies (20 atoms, 24 k-points, bands at 4 k-points): 28 s on 4 vCPUs (Intel Xeon).", "Together these used 14 vCPU-minutes."]}}